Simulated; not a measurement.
{"formula": "C7H12N2O2", "space_group": "P-1", "property": "spin–orbit splittings at the band edges", "method": {"name": "r²SCAN with spin–orbit coupling", "program": "dft", "known_error": "In our tests on 11 semiconductors with no atom heavier than tellurium, r²SCAN's split-off energies were typically 5% under the measured ones (in Carrier and Wei, arXiv:cond-mat/0403409), while its gaps are usually too narrow, and its spin splittings have had only one test against measurement (Sakano et al., arXiv:1205.3005)."}, "notes": ["The bands, and so the gap, were made self-consistent with spin–orbit coupling, with no atom moved.", "The crystal has an inversion, which with time reversal keeps every level twofold, so no band's spins are split.", "Coordinates of k are in the reciprocal axes of the conventional cell.", "The remaining notes are on the crystal's structure and ground state.", "In a crystal of molecules, the gap in r²SCAN+rVV10 was typically 35 to 45% narrower than by G₀W₀ in our tests."], "structure": {"cell": {"a": 5.561, "b": 7.799, "c": 9.652, "alpha": 110.28, "beta": 90.86, "gamma": 110.21}, "sites": [["C", "2i", 0.003, 0.0604, 0.2585], ["C", "2i", 0.1399, 0.2964, 0.8677], ["C", "2i", 0.2336, 0.1322, 0.7802], ["C", "2i", 0.2335, 0.4907, 0.7002], ["C", "2i", 0.4497, 0.1352, 0.8825], ["C", "2i", 0.4904, 0.2778, 0.6045], ["C", "2i", 0.4974, 0.5169, 0.3108], ["H", "2i", 0.0501, 0.8169, 0.6746], ["H", "2i", 0.0413, 0.5245, 0.8888], ["H", "2i", 0.0621, 0.0815, 0.1567], ["H", "2i", 0.1067, 0.4054, 0.5923], ["H", "2i", 0.1643, 0.0595, 0.3239], ["H", "2i", 0.2498, 0.6428, 0.7298], ["H", "2i", 0.3345, -0.0042, 0.5769], ["H", "2i", 0.3827, 0.1225, 0.9852], ["H", "2i", 0.394, 0.4261, 0.3711], ["H", "2i", 0.3857, 0.4565, 0.1987], ["H", "2i", 0.3804, 0.729, 0.0899], ["H", "2i", 0.5075, 0.0117, 0.8244], ["O", "2i", 0.0731, 0.2942, 0.9899], ["O", "2i", 0.3863, 0.7568, 0.5013], ["N", "2i", 0.1143, 0.429, 0.817], ["N", "2i", 0.3244, 0.13, 0.6375]], "relaxed_in": "r²SCAN+rVV10", "starting_structure": "a measured one from the Crystallography Open Database"}, "values": {"r²SCAN_gap_without_the_coupling_eV": 4.92, "r²SCAN_gap_with_the_coupling_eV": 4.92, "valence_top_at": "near k = (0.31, 0.06, −0.19)", "conduction_bottom_at": "zone-boundary point k = (0.5, −0.5, 0)", "valence_spin_splitting_meV": 0, "valence_spin_splitting_coefficient_α_eV_Å": 0, "conduction_spin_splitting_meV": 0, "conduction_spin_splitting_coefficient_α_eV_Å": 0}, "ground_state": {"method": "r²SCAN+rVV10", "program": "dft", "energy_above_hull_meV_per_atom": 120, "magnetic_order": "none"}, "notes_on_the_results": {"notes": ["Without the coupling, the conduction edge at the zone-boundary point k = (0.5, −0.5, 0) has three levels within 285 meV. With it, the second pair of levels there lies 213 meV higher than the first, and the third 285 meV higher. The closest fit to one threefold level has a split-off energy of under 1 meV. That doesn't count as a value, since unrelated levels can fit so small an energy by chance.", "Without the coupling, the valence edge isn't a threefold level that lies clear of the other bands, so it gets no split-off energy."]}, "run_times": {"this_property": ["r²SCAN single point, 2 runs (46 atoms): 4 s (24 k-points) and 7 s (120 k-points) on 16 vCPUs (AMD EPYC).", "r²SCAN single point with band energies, 3 runs (46 atoms, 24 k-points): from 7 s (bands at 115 k-points) to 9 s (bands at 45 k-points) on 16 vCPUs (AMD EPYC), summing to 24 s.", "r²SCAN+SOC single point with band energies (46 atoms, 24 k-points, with a search for the band edges over many further k-points): 15 s on 16 vCPUs (AMD EPYC).", "Together these used 13 vCPU-minutes."]}}